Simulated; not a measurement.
{"film": "amorphous Ga–Zn oxide (Ga:Zn = 1:1)", "defect": "one added H", "method": "Plane-wave PAW DFT in VASP 6.6.1, with the potentials In_d, Ga_d_GW, Zn, O and H, at 450 eV, in a periodic amorphous cell of about 72 metal atoms, made self-consistent at the one k-point (¼, ¼, ¼). Each run begins with a rough one in PBEsol, which in a charged cell gives a BRMIX warning, as it starts from neutral atoms. Every run is a single point at a structure that r²SCAN relaxed in our DFT code, in a cell that a learned potential had quenched. A defect's structure is a minimum from a search about one site. It needn't be the lowest there, nor its charge the stable one. The cell has one defect for about 100 O, and a uniform background cancels any charge. Its O are matched to the perfect film's by the least movement, which also names any vacant site, and a distance from the defect is from the nearest of that site and its H. r²SCAN and LAK are meta-GGAs, and HSE06 is a screened hybrid. A quadrupole coupling, as NMR sees it, is C_Q = eQV_zz/h, where V_zz is the largest principal value in size of the electric field gradient at the nucleus, with the atoms at rest and no spin. η is that tensor's asymmetry, from 0 to 1, and near 1 the sign of C_Q means little. Q is 2.85783 for ²H, −25.58 for ¹⁷O, 772 for ¹¹⁵In, 107 for ⁷¹Ga and 122 for ⁶⁷Zn, in mb (Pyykkö, Mol. Phys. 116, 1328, 2018), the last good to 8%. The cores are frozen, so their polarisation is left out. The atoms described are any H, any hydroxyl's O, the nearest metal to any H on metal and, where electrons are trapped, the nearby metal or pair of metals whose spheres gain most s electrons in r²SCAN. Beside an H, those must also match the metals that hold the electrons in our DFT code. If that leaves no O or no metal, the most changed one is added, which is that within 4 Å whose 1s level the defect moves most, up or down. In, Ga and Zn count as bonded to O within 2.65, 2.35 and 2.5 Å, and to H within 2.45, 2.2 and 2.25, and H to O within 1.3.", "film's_making": "The film is modelled by 8 cubic, periodic and stoichiometric cells of 162 atoms, with no surface and no hydrogen of their own. A learned potential cooled each from a melt, at 10 K/ps from 1,900 to 700 K, at no pressure. r²SCAN relaxed the cells to zero pressure, though a cube keeps a shear stress of about 1 GPa, and aged them: it put a vacancy (neutral, and +2) or a proton at each O, or a hydride beside each metal atom, relaxed, undid that and relaxed again, and kept any form that was over 0.04 eV lower with no O–O or metal–metal bond. A wider search can still find lower ones. A sputtered or ALD film isn't made so, and its structure may differ.", "known_errors": "Against PySCF's r²SCAN with all electrons in 11 small molecules, the gradients at In, Ga and Zn were on average 10 to 12% too small with the usual potentials, and 2 to 4% with semicore ones, which free the next s and p shells. With either they were about 4% too small at O, and 3% too large at H. In four cells of amorphous InGaZnO₄, semicore potentials raised In's by 10%, Ga's by 9% and Zn's by 4%. No value here is corrected for that. In five defects' cells with the usual potentials, a cutoff of 600 eV or four k-points moved an element's in r²SCAN by under 1% on average. No larger cell was tried, and no second code has repeated a film.", "lab_check": "Against seven measured couplings of Zn, Ga and O in crystalline oxides and hydroxides, r²SCAN's median miss was 20%, which misses our bar of 15%, LAK's 20% and HSE06's 18%. r²SCAN's were 20 to 26% too small at three Ga, 43% at the one Zn, and up to 17% too large at three O. With semicore potentials, which we tried afterwards, its median miss was 18%. We found none at In or H, or in a film.", "series": "Quadrupole couplings: added H atoms in amorphous Ga–Zn oxide (Ga:Zn = 1:1)", "cell": {"name": "cell 5, site 148", "atoms_with_no_defect": "Ga36 Zn36 O90", "side_Å": 12.7, "film's_density_g/cm³": 5.17}, "charge": "−1", "hydrogen_is": "a hydroxyl", "atoms_within_4_Å_of_the_defect_or_described_below,_by_their_numbers_in_this_cell,_xyz_in_Å": "H 162: 0.00 0.00 0.00; O 133: 0.41 -0.58 -0.72; O 108: -0.41 0.98 1.20; Zn 67: 2.36 -0.41 -0.31; Zn 48: -0.10 -2.43 -0.07; Zn 60: -0.38 0.35 -2.43; Zn 53: 1.33 0.93 1.97; Ga 17: -0.90 2.51 0.05; O 121: -1.17 1.93 -1.67; O 78: 2.48 -0.69 1.55; O 151: -2.94 -0.41 -0.85; O 148: 0.08 -2.53 1.95; Zn 36: -2.00 1.14 2.28; O 110: 2.01 2.48 0.83; Ga 1: -3.03 -1.51 0.55; O 139: -2.47 -0.83 2.38; O 161: -2.01 -2.93 0.03; O 75: -2.78 2.22 0.73; O 159: -1.41 -1.06 -3.23; O 105: 1.02 -3.43 -1.26; O 145: 3.49 0.85 -1.24; Ga 4: -1.05 -1.80 3.19; O 76: 0.89 0.94 -3.78; Zn 68: 0.72 4.06 0.70", "about_this_form": ["Its H is bonded as at charge +1, and metals nearby trap the two further electrons. Except in Ga-rich films with no In, such forms nearly always lie over their site's form at +1 in HSE06, even with the Fermi level at the conduction edge.", "The film doesn't go back once this defect is undone, so its changes include a lasting rearrangement."], "nuclei": [{"nucleus": "²H of atom 162", "is": "a hydroxyl's H", "neighbours_(and_how_many_O_each_metal_has)": "nearest O at 1.007 and 1.60 Å; its O has Zn at 1.99 Å (4 O), Zn at 2.03 Å (4 O), Zn at 2.10 Å (4 O)", "C_Q_MHz": {"r²SCAN": 0.174, "LAK": 0.171, "HSE06": 0.174}, "η": {"r²SCAN": 0.0, "LAK": 0.01, "HSE06": 0.0}}, {"nucleus": "¹⁷O of atom 133", "is": "a hydroxyl's O", "neighbours_(and_how_many_O_each_metal_has)": "Zn at 1.99 Å (4 O), Zn at 2.03 Å (4 O), Zn at 2.10 Å (4 O); H at 1.007 Å", "from_the_defect_Å": 1.01, "in_the_perfect_film": "Ga at 1.84 Å (4 O), Zn at 1.90 Å (4 O), Zn at 1.96 Å (4 O)", "moved_from_there_Å": 0.16, "in_the_perfect_film_in_r²SCAN": {"C_Q_MHz": 4.91, "η": 0.49}, "C_Q_MHz": {"r²SCAN": -3.22, "LAK": -3.54, "HSE06": -3.27}, "η": {"r²SCAN": 0.25, "LAK": 0.26, "HSE06": 0.24}}, {"nucleus": "⁷¹Ga of atom 17", "is": "a metal with a share of the trapped electrons", "neighbours": "O at 1.84, 1.97 and 2.02 Å; nearest metal Zn at 2.33 Å", "from_the_defect_Å": 2.67, "in_the_perfect_film": "O at 1.83, 1.84, 1.87 and 1.96 Å; nearest metal Zn at 3.10 Å", "moved_from_there_Å": 2.0, "s_electrons_gained_in_r²SCAN": 0.17, "in_the_perfect_film_in_r²SCAN": {"C_Q_MHz": -21.3, "η": 0.88}, "C_Q_MHz": {"r²SCAN": -32.0, "LAK": -33.2, "HSE06": -33.7}, "η": {"r²SCAN": 0.88, "LAK": 0.85, "HSE06": 0.86}}, {"nucleus": "⁶⁷Zn of atom 68", "is": "a metal with a share of the trapped electrons", "neighbours": "O at 1.92, 2.05 and 2.29 Å; nearest metal Ga at 2.33 Å", "from_the_defect_Å": 4.18, "in_the_perfect_film": "O at 1.93, 1.94, 2.05 and 2.09 Å; nearest metal Zn at 2.88 Å", "moved_from_there_Å": 0.73, "s_electrons_gained_in_r²SCAN": 0.1, "in_the_perfect_film_in_r²SCAN": {"C_Q_MHz": 21.3, "η": 0.35}, "C_Q_MHz": {"r²SCAN": -29.2, "LAK": -30.0, "HSE06": -30.9}, "η": {"r²SCAN": 0.81, "LAK": 0.79, "HSE06": 0.76}}], "other_atoms_within_4_Å": {"columns": "the atom (and its neighbours), its distance from the defect in Å, C_Q in MHz in the perfect film in r²SCAN, the same here in r²SCAN, LAK and HSE06, and η here in r²SCAN", "rows": ["O 108 (GaZn2) 1.60 4.73 2.80 2.63 2.95 0.83", "Zn 67 (4 O) 2.41 26.1 15.5 15.7 15.7 0.96", "Zn 48 (4 O) 2.44 14.7 -16.7 -17.0 -17.4 0.53", "Zn 60 (4 O) 2.49 22.1 19.6 19.9 20.2 0.59", "Zn 53 (4 O, was 3 O) 2.55 40.6 -27.5 -27.6 -28.9 0.71", "O 121 (GaZn2) 2.81 -4.94 4.93 4.61 5.12 0.23", "O 78 (GaZn2, was Ga2Zn) 3.01 4.33 -3.06 -2.88 -3.19 0.55", "O 151 (GaZn2, was Ga2Zn2) 3.09 2.70 -4.45 -4.24 -4.58 0.85", "O 148 (Ga2Zn) 3.19 6.44 6.32 5.92 6.52 0.23", "Zn 36 (4 O) 3.24 27.6 -15.3 -15.4 -15.8 0.04", "O 110 (GaZn3, was GaZn2) 3.30 4.52 -2.58 -2.52 -2.70 0.76", "Ga 1 (4 O) 3.43 -25.6 34.5 34.6 35.9 0.26", "O 139 (Ga3Zn) 3.53 3.70 2.32 2.24 2.39 0.66", "O 161 (Ga2Zn) 3.56 5.46 5.39 5.06 5.54 0.46", "O 75 (Ga2Zn2, was GaZn2) 3.63 3.96 1.61 1.49 1.76 0.55", "O 159 (GaZn2) 3.68 4.46 4.04 3.68 4.24 0.61", "O 105 (GaZn2) 3.79 5.34 5.35 4.96 5.52 0.77", "O 145 (Ga2Zn) 3.80 4.75 5.01 4.65 5.21 0.85", "Ga 4 (4 O) 3.81 12.9 12.6 12.7 13.2 0.57", "O 76 (GaZn2) 4.00 4.24 4.77 4.44 4.93 0.37"]}, "run_times": ["r²SCAN ground state, with core levels and field gradients, in VASP, 2 runs (162 to 163 atoms): 414 to 818 s each on 16 vCPUs (AMD EPYC).", "LAK ground state, with core levels and field gradients, in VASP (163 atoms): 487 s on 16 vCPUs (Intel Xeon).", "HSE06 ground state, with core levels and field gradients, in VASP (163 atoms): 3,169 s on 16 vCPUs (AMD EPYC)."]}